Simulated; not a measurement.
{"formula": "ZrO2", "space_group": "P2_1/c", "property": "relaxed structure and formation energy", "method": {"name": "r²SCAN", "program": "dft", "known_error": "On oxides and halides in our tests, it missed measured formation enthalpies by 0.07 eV per atom and volumes by 1% on average. Its competing phases and elements may have used one too. Put on one zero, their energies agreed within 0.13 meV per atom in nine of ten, but about one magnetic run in fifty ended in another state."}, "notes": ["A learned potential took the relaxation's first steps, and DFT finished it. No distortion of lower symmetry was looked for, except any that an order of spins or orbitals brings, so the crystal may be unstable against one.", "The hull is built from a list of measured and predicted phases of these elements, in the same method. Most of those were relaxed by a learned potential and then loosely by DFT, which in a few left the potential's cell as it was.", "In our tests the cohesive energies of 22 transition metals missed by 0.4 eV per atom on average, and a compound carries its elements' errors in proportion.", "A label such as O1 counts that element's sites, in the structure's order.", "The formation energy is relative to ω-Zr (lower in r²SCAN than its usual form) and O₂ molecules.", "The gap in r²SCAN is typically 20 to 30% too narrow, by our tests."], "structure": {"cell": {"a": 5.154, "b": 5.225, "c": 5.332, "beta": 99.41}, "sites": [["Zr", "4e", 0.2239, 0.0422, 0.2903], ["O", "4e", 0.0503, 0.7427, 0.5222], ["O", "4e", 0.4313, 0.1674, 0.6551]], "relaxed_in": "r²SCAN", "before_relaxation": {"source": "a measured one from the Crystallography Open Database", "space_group": "P2_1/c", "cell": {"a": 5.148, "b": 5.21, "c": 5.316, "beta": 99.21}, "sites": [["Zr", "4e", 0.2247, 0.0399, 0.2909], ["O", "4e", 0.051, 0.7401, 0.522], ["O", "4e", 0.432, 0.171, 0.658]]}}, "values": {"formation_energy_eV_per_atom": -3.742, "energy_above_hull_meV_per_atom": 0, "cohesive_energy_eV_per_atom": 7.53, "band_gap_eV": 4.16, "gap_is_direct": false, "least_direct_gap_eV": 4.2, "density_g_per_cm3": 5.78, "volume_Å3_per_atom": 11.81, "magnetic_order": "none", "dimensions_of_bonding": 3, "is_polar": false, "nearest_neighbours_Å": {"Zr–O": 2.05}, "neighbours": {"Zr": "7 O at 2.05 to 2.27 Å", "O1": "4 Zr at 2.15 to 2.27 Å", "O2": "3 Zr (1 at 2.05, 1 at 2.07 and 1 at 2.16 Å)"}, "shortest_distances_of_other_pairs_Å": {"Zr–Zr": 3.35}, "lowest_mixture_of_other_formulas": [{"formula": "Zr7O13", "space_group": "P-1", "share_of_atoms": 0.952, "formation_energy_eV_per_atom": -3.545, "structure_is_by_analogy": true}, {"formula": "O2", "space_group": "C2/m", "share_of_atoms": 0.048, "formation_energy_eV_per_atom": -0.028, "structure_is_from": "the Materials Project"}], "energy_above_that_mixture_meV_per_atom": -364}, "measured": ["Measured at 298 K: a = 5.148 Å, b = 5.210 Å, c = 5.316 Å and β = 99.21° (Suzuki-Muresan et al., Journal of Applied Crystallography, 2010; COD 2300296). The relaxed volume is 0.7% larger. In the measured cell, the relaxed fractional coordinates put every atom within 0.03 Å of its measured place.", "The measured enthalpy of formation is −3.802 eV per atom, at 298.15 K, taken here to be of the form with space group P2_1/c (quoted by Jacob and Waseda, Metallurgical and Materials Transactions B, 1995).", "The measured band gap is 5.5 eV, at an unstated temperature, taken here to be of the form with space group P2_1/c (quoted by Choudhary et al., arXiv:1804.01032, 2018).", "The measured bulk modulus is 187 GPa (quoted by Delarmelina et al., Physical Chemistry Chemical Physics, 2020).", "The measured isotropic Young's modulus is 244 GPa, extrapolated to zero porosity, at 0 °C, from a fit to published data, on polycrystals (assessed by Munro, Journal of Research of the National Institute of Standards and Technology, 2004).", "The measured heat capacity is 18.73 J/(K·mol of atoms), at 298.15 K (quoted by the CRC Handbook of Chemistry and Physics, 2000).", "The measured standard entropy is 16.8 J/(K·mol of atoms), at 298.15 K (quoted by the CRC Handbook of Chemistry and Physics, 2000).", "The measured linear thermal expansion is 7.07 × 10⁻⁶/K, at room temperature (quoted by Schick et al., arXiv:1701.03966, 2017).", "A measured enthalpy of formation is usually for about 298 K, and from the elements in their standard states. It includes zero-point motion and the heat that the compound and its elements take up from 0 K, which a calculated formation energy leaves out.", "A measured gap includes the effects of vibrations and of spin–orbit coupling, which usually narrow it, and an optical one is lower again by the exciton's binding. Where the gap is indirect, a value that isn't said to be direct or indirect may be the lowest direct gap.", "Measured: band gap 5.83 eV (monoclinic, direct).", "Measured: band gap 5.5 eV.", "Measured: cohesive energy 7.63 eV per atom (monoclinic, atomization enthalpy at 298 K, thermochemical cycle).", "Measured: cohesive energy 7.562 eV per atom (monoclinic, 0 K).", "Measured: density 5.7 g/cm³ (baddeleyite, specific gravity).", "Measured: density 5.89 g/cm³ (baddeleyite).", "Measured: density 5.85 g/cm³ (baddeleyite).", "Measured: formation enthalpy -263.04 kcal/mol, or -3.8022 eV/atom (α, monoclinic, single crystal, 298.15 K).", "Measured: formation enthalpy -263.04 kcal/mol (α, monoclinic, single crystal, 298.15 K).", "Measured: formation enthalpy -1100.6 kJ/mol (baddeleyite).", "Measured: smallest direct gap 5.3 eV (monoclinic, electron energy loss spectroscopy).", "Measured: volume 11.73 Å³/atom (298 K, diffraction).", "Measured: volume 11.72 Å³/atom (diffraction).", "Measured: volume 11.70 Å³/atom (diffraction)."], "notes_on_the_results": {"notes": ["Through its 7 O, Zr shares edges with 7 Zr, and corners with 4 Zr.", "Another structure of this formula, one from the Materials Project in space group Pbca, lies 9 meV per atom above the crystal.", "The relaxed crystal is itself among the listed phases, one from the Materials Project, and the Materials Project or the COD lists a sample in its space group.", "No moments survive from a start with parallel spins.", "The band gap is indirect, from Γ to the zone-boundary point k = (0.5, 0, 0). The least direct gap lies at a point near k = (0.45, 0, 0.14). Here k is in the reciprocal axes of the conventional cell."]}, "run_times": {"relaxation_and_ground_state": ["r²SCAN single point, 2 runs (12 atoms): 11 s (72 k-points, spin-polarised) and 20 s (280 k-points) on 4 vCPUs (Intel Xeon).", "r²SCAN relaxation (12 atoms, 72 k-points, 5 steps): 11 s on 4 vCPUs (Intel Xeon).", "r²SCAN single point with band energies (12 atoms, 72 k-points, bands at 148 k-points): 6 s on 16 vCPUs (Intel Xeon).", "r²SCAN single point with band energies, 2 runs (12 atoms, 72 k-points): 5 s (bands at 31 k-points) and 10 s (bands at 10 k-points) on 4 vCPUs (Intel Xeon).", "Together these used 5.4 vCPU-minutes."]}}